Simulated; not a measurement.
{"formula": "K2Zn(H2P2O7)2·2H2O", "space_group": "P-1", "property": "effective masses", "method": {"name": "r²SCAN without spin–orbit coupling or phonons, as the bare bands' conductivity masses, averaged over each edge's carriers at 300 K", "program": "The DFT code and BoltzTraP2 26.3.1", "known_error": "We have no test on bands as narrow as its holes', whose masses depend strongly on the functional, and whose real carriers often hop as small polarons, while in our tests the electrons' masses of 12 semiconductors were 8% off HSE06's."}, "notes": ["A carrier's mass is the harmonic mean over directions.", "The distance to the next band is the least at one k-point, among the states within 0.1 eV of the edge.", "Values are capped at 50 mₑ. A heavier mass is only rough, and the interpolation's noise can make it far too light.", "Coordinates of k are in the reciprocal axes of the conventional cell.", "The remaining notes are on the crystal's structure and ground state.", "The gap in r²SCAN is typically 20 to 30% too narrow, by our tests."], "values": {"electron_mass_mₑ": 0.52, "electron_masses_by_direction_mₑ": {"at 8° from [011]": 0.5, "at 15° from [11−1]": 0.52, "at 16° from [1−10]": 0.55}, "electron_density_of_states_mass_mₑ": 0.52, "effective_density_of_conduction_states_at_300_K_per_cm3": 9.4e+18, "conduction_bottom_at": "Γ", "distance_to_the_next_conduction_band_eV": 2.27, "hole_mass_mₑ": 9.3, "hole_masses_by_direction_mₑ": {"at 5° from b": 5.4, "at 15° from c": 7.6, "normal to the bc plane": "over 50"}, "hole_density_of_states_mass_mₑ": 8.5, "effective_density_of_valence_states_at_300_K_per_cm3": 6.2e+20, "valence_top_at": "zone-boundary point k = (0.5, 0, 0)", "distance_to_the_next_valence_band_eV": 0.04}, "structure": {"cell": {"a": 6.835, "b": 7.364, "c": 7.549, "alpha": 80.39, "beta": 72.46, "gamma": 82.96}, "sites": [["K", "2i", 0.3898, 0.7611, 0.2008], ["Zn", "1a", 0, 0, 0], ["H", "2i", 0.113, 0.3133, 0.7837], ["H", "2i", 0.1278, 0.1747, 0.642], ["H", "2i", 0.2508, 0.4529, 0.0315], ["H", "2i", 0.4477, 0.2259, 0.4266], ["P", "2i", 0.179, 0.2232, 0.2539], ["P", "2i", 0.2502, 0.6873, 0.7409], ["O", "2i", 0.0487, 0.2084, 0.7657], ["O", "2i", 0.0626, 0.7345, 0.6484], ["O", "2i", 0.2079, 0.1046, 0.1027], ["O", "2i", 0.2432, 0.8242, 0.8697], ["O", "2i", 0.2417, 0.488, 0.8317], ["O", "2i", 0.2661, 0.1433, 0.413], ["O", "2i", 0.2671, 0.4153, 0.1639], ["O", "2i", 0.4343, 0.7099, 0.5591]], "relaxed_in": "r²SCAN", "starting_structure": "a measured one from the Crystallography Open Database"}, "ground_state": {"method": "r²SCAN", "program": "dft", "energy_above_hull_meV_per_atom": 0, "magnetic_order": "none"}, "notes_on_the_results": {"notes": ["Holes, whose edge lies at the zone-boundary point k = (0.5, 0, 0): 5.43 mₑ at 5° from b, 7.63 at 15° from c and 150 normal to the bc plane, with a harmonic mean of 9.32. Their density-of-states mass, with all bands and valleys, is 8.46 mₑ. At the edge's own wavevector, the next band lies 0.20 eV lower. Among the states within 0.1 eV of the edge, that vertical distance falls to about 0.04 eV."]}, "run_times": {"this_property": ["r²SCAN single point with band energies, 5 runs (31 atoms, 36 k-points): from 15 s (bands at 88 k-points) to 28 s (bands at 294 k-points) on 16 vCPUs (AMD EPYC), summing to 2.0 min.", "BoltzTraP2, band interpolation and Boltzmann transport (31 atoms, 6 bands, 604 irreducible k-points): 6 s on 4 vCPUs (AMD EPYC).", "Together these used 33 vCPU-minutes."]}}